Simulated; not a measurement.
{"formula": "ScCuSn", "space_group": "P-62m", "property": "band gap", "method": {"name": "HSE06, without phonons or spin–orbit coupling, but for the values that name the coupling", "program": "dft", "known_error": "In our tests HSE06 closed several narrow gaps, of up to 0.3 eV, and an optical one of 0.75 eV. A zero can also be false where the real crystal has a lower symmetry."}, "values": {"band_gap_eV": 0.0, "band_gap_with_spin_orbit_eV": 0.0}, "structure": {"cell": {"a": 6.748, "c": 4.318}, "sites": [["Sc", "3f", 0.4516, 0, 0], ["Cu", "3g", 0.7653, 0, 0.5], ["Sn", "1a", 0, 0, 0], ["Sn", "2d", "1/3", "2/3", 0.5]], "relaxed_in": "r²SCAN", "starting_structure": "a calculated one from the Open Quantum Materials Database"}, "ground_state": {"method": "r²SCAN", "program": "dft", "energy_above_hull_meV_per_atom": 93, "band_gap_eV": 0.0, "band_gap_with_spin_orbit_eV": 0.0, "magnetic_order": "none"}, "notes_on_the_results": {"notes": ["When HSE06 is made self-consistent with spin–orbit coupling, any gap is still under 0.05 eV.", "The remaining notes are on the crystal's structure and ground state.", "The crystal lies 93 meV per atom above another structure of this formula, one built by analogy with a form of ScAuSn, in space group F-43m."]}, "run_times": {"this_property": ["HSE06 single point with band energies (9 atoms, 112 k-points, bands at 5 k-points): 90 s on 16 vCPUs (Intel Xeon).", "HSE06+SOC single point with band energies (9 atoms, 112 k-points, bands at 3 k-points): 6.8 min on 32 vCPUs (Intel Xeon).", "Together these used 4.0 vCPU-hours."]}}